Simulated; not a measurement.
{"formula": "CaCu4P2", "space_group": "P4_2/mnm", "property": "shifts of the vibrations at Γ with pressure", "method": {"name": "harmonic modes at Γ, from force constants by perturbation theory in r²SCAN, in cells with 2% less and more volume, with the shape and atoms relaxed", "program": "The DFT code, with our own scripts for the modes and their slopes", "known_error": "In our only test on a metal, Sb, the slope was nearly twice the measured one, while in 14 insulators without moments, half of 62 measured slopes, all under 10 cm⁻¹ per GPa, were met within 0.4."}, "notes": ["A Grüneisen parameter is −d ln ν/d ln V, and a slope is that times the frequency over the bulk modulus, both at zero pressure and 0 K.", "In our tests, two codes' Grüneisen parameters differed by up to 0.15 for lines above 170 cm⁻¹, and mostly by up to 0.4 for those from 90 to 150, and none under 90 was compared. For a line near 90 cm⁻¹ that pressure softens fast, they were −5.9 and −4.4.", "In our tests on 20 non-magnetic metals in r²SCAN, 1.5 times the k-points along each axis changed the highest line's Grüneisen parameter by 3% or less in 18, and by 10 and 14% in the other two.", "The k-points can move a metal's low modes far: in our tests a denser mesh raised one by half in one metal, and made a large imaginary one real in another."], "caution": "Some of these results are doubtful; see the notes after them.", "values": {"highest_mode_slope_cm-1_per_GPa": 4.4, "highest_mode_gruneisen_parameter": 1.62, "least_gruneisen_parameter_of_modes_from_50_cm-1": 1.14, "modes": [{"frequency_cm-1": 92, "symmetry": "B1g", "allowed_in": "Raman", "gruneisen_parameter": 2.2, "slope_cm-1_per_GPa": 1.7, "kinetic_energy_and_motion": "Cu 79%, P 21%"}, {"frequency_cm-1": 96, "symmetry": "A1u", "allowed_in": "neither Raman nor infrared", "gruneisen_parameter": 3.1, "slope_cm-1_per_GPa": 2.6, "kinetic_energy_and_motion": "Cu 100%"}, {"frequency_cm-1": 107, "symmetry": "Eg", "allowed_in": "Raman", "gruneisen_parameter": 2.3, "slope_cm-1_per_GPa": 2.1, "kinetic_energy_and_motion": "Cu 88%"}, {"frequency_cm-1": 110, "symmetry": "Eu", "allowed_in": "infrared", "gruneisen_parameter": 1.7, "slope_cm-1_per_GPa": 1.6, "kinetic_energy_and_motion": "Cu 94%"}, {"frequency_cm-1": 113, "symmetry": "A1g", "allowed_in": "Raman", "gruneisen_parameter": 1.9, "slope_cm-1_per_GPa": 1.9, "kinetic_energy_and_motion": "Cu 93%"}, {"frequency_cm-1": 121, "symmetry": "B1g", "allowed_in": "Raman", "gruneisen_parameter": 1.9, "slope_cm-1_per_GPa": 2.0, "kinetic_energy_and_motion": "Cu 96%"}, {"frequency_cm-1": 121, "symmetry": "A2g", "allowed_in": "neither Raman nor infrared", "gruneisen_parameter": 2.0, "slope_cm-1_per_GPa": 2.1, "kinetic_energy_and_motion": "Cu 98%"}, {"frequency_cm-1": 131, "symmetry": "B1u", "allowed_in": "neither Raman nor infrared", "gruneisen_parameter": 2.8, "slope_cm-1_per_GPa": 3.2, "kinetic_energy_and_motion": "Cu 87%"}, {"frequency_cm-1": 131, "symmetry": "Eg", "allowed_in": "Raman", "gruneisen_parameter": 2.9, "slope_cm-1_per_GPa": 3.4, "kinetic_energy_and_motion": "Cu 100%"}, {"frequency_cm-1": 137, "symmetry": "B2g", "allowed_in": "Raman", "gruneisen_parameter": 2.4, "slope_cm-1_per_GPa": 2.8, "kinetic_energy_and_motion": "Cu 99%"}, {"frequency_cm-1": 139, "symmetry": "Eu", "allowed_in": "infrared", "gruneisen_parameter": 2.1, "slope_cm-1_per_GPa": 2.6, "kinetic_energy_and_motion": "Cu 91%"}, {"frequency_cm-1": 144, "symmetry": "A2g", "allowed_in": "neither Raman nor infrared", "gruneisen_parameter": 3.5, "slope_cm-1_per_GPa": 4.3, "kinetic_energy_and_motion": "Cu 99%"}, {"frequency_cm-1": 153, "symmetry": "Eu", "allowed_in": "infrared", "gruneisen_parameter": 2.5, "slope_cm-1_per_GPa": 3.3, "kinetic_energy_and_motion": "Cu 83%"}, {"frequency_cm-1": 158, "symmetry": "B2u", "allowed_in": "neither Raman nor infrared", "gruneisen_parameter": 3.1, "slope_cm-1_per_GPa": 4.2, "kinetic_energy_and_motion": "Cu 100%"}, {"frequency_cm-1": 178, "symmetry": "B1u", "allowed_in": "neither Raman nor infrared", "gruneisen_parameter": 1.71, "slope_cm-1_per_GPa": 2.6, "kinetic_energy_and_motion": "Ca 94%"}, {"frequency_cm-1": 182, "symmetry": "A1g", "allowed_in": "Raman", "gruneisen_parameter": 2.82, "slope_cm-1_per_GPa": 4.5, "kinetic_energy_and_motion": "Cu 92%"}, {"frequency_cm-1": 185, "symmetry": "A2u", "allowed_in": "infrared", "gruneisen_parameter": 1.85, "slope_cm-1_per_GPa": 3.0, "kinetic_energy_and_motion": "Ca 81%, Cu 18%"}, {"frequency_cm-1": 187, "symmetry": "Eu", "allowed_in": "infrared", "gruneisen_parameter": 1.62, "slope_cm-1_per_GPa": 2.6, "kinetic_energy_and_motion": "Ca 52%, Cu 31%, P 17%"}, {"frequency_cm-1": 192, "symmetry": "B2g", "allowed_in": "Raman", "gruneisen_parameter": 2.37, "slope_cm-1_per_GPa": 4.0, "kinetic_energy_and_motion": "Cu 100%"}, {"frequency_cm-1": 231, "symmetry": "Eu", "allowed_in": "infrared", "gruneisen_parameter": 1.71, "slope_cm-1_per_GPa": 3.4, "kinetic_energy_and_motion": "Ca 88%"}, {"frequency_cm-1": 272, "symmetry": "A1g", "allowed_in": "Raman", "gruneisen_parameter": 1.45, "slope_cm-1_per_GPa": 3.4, "kinetic_energy_and_motion": "P 85%; stretches Cu–P"}, {"frequency_cm-1": 273, "symmetry": "A2u", "allowed_in": "infrared", "gruneisen_parameter": 2.49, "slope_cm-1_per_GPa": 5.9, "kinetic_energy_and_motion": "P 81%; stretches Cu–P"}, {"frequency_cm-1": 288, "symmetry": "Eg", "allowed_in": "Raman", "gruneisen_parameter": 2.28, "slope_cm-1_per_GPa": 5.7, "kinetic_energy_and_motion": "P 88%; stretches Cu–P"}, {"frequency_cm-1": 288, "symmetry": "B2g", "allowed_in": "Raman", "gruneisen_parameter": 1.14, "slope_cm-1_per_GPa": 2.9, "kinetic_energy_and_motion": "P 99%"}, {"frequency_cm-1": 290, "symmetry": "Eu", "allowed_in": "infrared", "gruneisen_parameter": 2.03, "slope_cm-1_per_GPa": 5.1, "kinetic_energy_and_motion": "P 71%, Cu 18%; stretches Cu–P"}, {"frequency_cm-1": 292, "symmetry": "B1g", "allowed_in": "Raman", "gruneisen_parameter": 2.33, "slope_cm-1_per_GPa": 5.9, "kinetic_energy_and_motion": "P 75%, Cu 25%; stretches Cu–P"}, {"frequency_cm-1": 311, "symmetry": "B1u", "allowed_in": "neither Raman nor infrared", "gruneisen_parameter": 2.14, "slope_cm-1_per_GPa": 5.8, "kinetic_energy_and_motion": "P 82%; stretches Cu–P"}, {"frequency_cm-1": 314, "symmetry": "A2g", "allowed_in": "neither Raman nor infrared", "gruneisen_parameter": 1.86, "slope_cm-1_per_GPa": 5.1, "kinetic_energy_and_motion": "P 97%; stretches Cu–P"}, {"frequency_cm-1": 315, "symmetry": "Eu", "allowed_in": "infrared", "gruneisen_parameter": 1.62, "slope_cm-1_per_GPa": 4.4, "kinetic_energy_and_motion": "P 79%, Ca 19%; stretches Cu–P"}], "bulk_modulus_GPa": 115, "percent_change_of_axes_for_1_percent_of_volume": {"a": 0.35, "c": 0.3}}, "structure": {"cell": {"a": 7.256, "c": 3.769}, "sites": [["Ca", "2a", 0, 0, 0], ["Cu", "8i", 0.1639, 0.5834, 0], ["P", "4f", 0.2805, 0.2805, 0]], "relaxed_in": "r²SCAN", "starting_structure": "a calculated one from the Materials Project"}, "ground_state": {"method": "r²SCAN", "program": "dft", "energy_above_hull_meV_per_atom": 0, "magnetic_order": "none"}, "notes_on_the_results": {"notes": ["If it's really a metal, free electrons largely hide the infrared lines.", "A separate calculation of its harmonic spectrum, by frozen waves, found no imaginary mode at its own wavevectors.", "The remaining notes are on the crystal's structure and ground state.", "Learned potentials relaxed some other structures of this formula and put them higher, and DFT didn't calculate them, so one may still be lower."]}, "run_times": {"this_property": ["r²SCAN relaxation in a fixed cell, 5 runs (14 atoms, 448 k-points): from 9 s (1 step) to 22 s (4 steps) on 16 vCPUs (AMD EPYC), summing to 76 s.", "r²SCAN DFPT Γ-point phonons with their ground state, 3 runs (14 atoms, 448 k-points): 20 to 22 min each on 16 vCPUs (AMD EPYC), summing to 64 min.", "Together these used 17 vCPU-hours."]}}